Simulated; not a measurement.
{"formula": "Sc3Co2Zn", "space_group": "P4/mmm", "property": "magnetic moments under pressure", "method": {"name": "r²SCAN, from cells of slightly less and more volume with the shape and atoms relaxed, at 0 K", "program": "dft", "known_error": "In our tests of r²SCAN on three strongly magnetic metals, the net moment's fall with pressure was within 12% of the measured one in two of them, but three times too small in YFe₂, and in 29 crystals whose d ln m/d ln V was 1 or more, another meta-GGA found no magnetic order in half, and typically differed by a factor of two in the rest."}, "notes": ["The remaining notes are on the crystal's structure and ground state.", "r²SCAN can give a metal moments that are too large, or that the real one lacks, and can choose the wrong order."], "structure": {"cell": {"a": 3.184, "c": 9.831}, "sites": [["Sc", "1a", 0, 0, 0], ["Sc", "2g", 0, 0, 0.3143], ["Co", "2h", 0.5, 0.5, 0.163], ["Zn", "1d", 0.5, 0.5, 0.5]], "relaxed_in": "r²SCAN", "starting_structure": "a calculated one from the Open Quantum Materials Database"}, "values": {"log_moment_slope_with_log_volume": 1.53, "hydrostatic_bulk_modulus_GPa": 90.4}, "ground_state": {"method": "r²SCAN", "program": "dft", "energy_above_hull_meV_per_atom": 0, "magnetic_order": "antiferromagnetic"}, "notes_on_the_results": {"notes": ["With 2% less and more volume (steps of 0.02 in ln V), and the shape and atoms relaxed, in the same magnetic order, the pressure changes by +1.88 and −1.73 GPa, which is a bulk modulus of 90.4 GPa. Each 1% of volume changes a by 0.32% and c by 0.35%.", "The integral of the spin density's size, which is 0.76 μB per atom, changes by −3.11% when squeezed and by +3.00% when stretched, so d ln m/d ln V is 1.53."]}, "run_times": {"this_property": ["r²SCAN relaxation in a fixed cell, 5 runs (12 atoms, 484 k-points, spin-polarised): from 22 s (1 step) to 46 s (4 steps) on 16 vCPUs (Intel Xeon), summing to 2.8 min."]}}